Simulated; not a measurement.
{"material": "amorphous SiO₂/largely crystalline HfO₂ with an oxide layer of 50% Ba and 50% Yb", "family": "dipole layers between amorphous silica and largely crystalline hafnia", "design": {"dopant": "Ba", "codopant": "Yb", "share": 50}, "added_cations_1e14_per_cm2": {"Ba": 3.63, "Yb": 3.63}, "method": "Learned potentials made this structure. NEP89 quenched the two films, and PET-MAD relaxed them, and then, with every mass set to 25 u, melted the middle of the stack at 5000 K, held it at 3200 K for 4.5 ps, cooled it to 1400 K in 9 ps and then to 100 K, and relaxed it. r²SCAN in VASP at 420 eV (PAW, Γ point, dipole correction) then relaxed it for up to 12 steps, towards 0.12 eV/Å. Atoms tagged 0 stayed where the potentials put them, and those tagged 2 moved as one body. A threshold shift is the vacuum step of a blank, which is the same stack with a layer of HfO₂, less this stack's. The learned potential is poor for open 4f shells, so it melted Lu in place of Yb, and only the DFT relaxation tells the two apart. There Yb is trivalent, with its 4f electrons held in the core, so their levels are left out of the gap. Our DFT code has no PAW file of Eu, Gd or Yb with 4f in the core, so VASP calculated these cells. The undoped ones are our DFT code's.", "check_against_measurements": "This method missed its check: for six elements, differences between mean shifts were 0.32 V off, where 0.25 was allowed and predicting no change gives 0.44. That supports a large change's direction, and not its size. The other quantities are unchecked. No measured shift was compared for Ba. No measured shift was compared for Yb.", "limits": "There is no silicon channel, gate metal or fixed charge, and the layer was put at the interface by hand. The potentials have no explicit long-range electrostatics. PET-MAD's energies favour large dipoles more than r²SCAN's do, so it probably exaggerates differences between layers. The slab's free faces can set its gap. The melt's height is fixed by an assumed volume for each oxide, which the added thickness mostly repeats.", "note": "This is one small glass. Its step scatters from glass to glass by 0.6 to 1.2 V, depending on the layer, so only the mean of many is a prediction. A state's shares are of its weight inside VASP's PAW spheres, and another division would give other shares.", "zero_of_the_shifts": "The blank only adds HfO₂ to HfO₂, which should shift nothing, yet its vacuum step lies 0.26 ± 0.05 V from that of the stack with no layer, for an unknown cause. So the zero of these shifts is unsure by about that much, and those from the blank were mostly more negative than the measured ones.", "threshold_shift_of_all_cells_V": {"mean": -0.922, "standard_error": 0.08, "cells": 127, "mean_from_the_stack_with_no_layer": -0.654}, "r2SCAN": {"vacuum_step_hafnia_less_silica_eV": -0.051, "slab_gap_eV": 4.068, "highest_filled_state_shares": {"O": 0.87, "Si": 0.0, "Hf": 0.02, "Ba": 0.01, "Yb": 0.1}, "lowest_empty_state_shares": {"O": 0.55, "Si": 0.31, "Hf": 0.06, "Ba": 0.02, "Yb": 0.05}, "threshold_shift_V": -1.474, "largest_force_left_eV_per_angstrom": 0.16, "dopants": {"Ba": {"effective_coordination_number": 4.73, "oxygen_bond_angstrom": 2.7, "share_of_its_oxygens_on_Si": 0.55, "share_of_its_oxygens_on_Hf": 0.4}, "Yb": {"effective_coordination_number": 5.16, "oxygen_bond_angstrom": 2.198, "share_of_its_oxygens_on_Si": 0.53, "share_of_its_oxygens_on_Hf": 0.47}}, "Si_O_Si_bridges": 41, "oxygens_on_one_Si": 15, "O_O_bonds": 0}, "structure_from_the_learned_potentials": {"cell_angstrom": [10.5, 10.5, 29.0], "elements": "O Si Si O O O Si O O O O Si O Si Si O Si Si O O O Si Si O O O O O O O O O Si O O O Si Si O O O Si O O O O Si O Si O Si O O O O Si O O Si Si O O Si Si O O Si O Si O O O Hf O O Hf O O Hf O O O Hf Hf Hf O O Hf O O Hf O O Hf O O O Hf O O O O O O Hf Hf O O O O O O O O O O O Hf Hf O O O O O O Hf Hf O O Hf O O Hf Hf Hf O O O O Hf O Hf Hf Hf O O O Ba O Yb Ba Yb Ba O O O Yb O Yb Ba O O", "tags": "110111100111101011111011101101111001010000000011000001100111110010010000122122112221122122111222111111122111211212221221112122122211222221111221111111111111111111", "positions_angstrom": [[1.306, 2.361, 9.375], [1.585, 7.915, 9.26], [0.545, 3.571, 8.674], [0.304, 2.566, 11.941], [10.462, 4.564, 9.811], [8.133, 2.764, 11.79], [4.994, 10.451, 12.11], [4.433, 6.752, 5.087], [5.133, 9.379, 5.583], [9.518, 9.351, 10.591], [4.878, 5.523, 9.338], [9.903, 5.941, 10.477], [9.419, 0.501, 12.588], [8.955, 9.348, 6.723], [5.117, 5.82, 14.272], [5.259, 4.156, 5.143], [9.886, 9.454, 12.221], [0.5, 2.335, 18.966], [1.0, 9.287, 12.431], [6.238, 1.871, 9.945], [6.017, 3.922, 12.009], [8.358, 6.497, 7.977], [2.275, 9.822, 11.572], [4.862, 1.498, 12.473], [2.616, 3.596, 11.254], [4.256, 7.725, 7.524], [8.686, 6.552, 9.543], [9.307, 5.694, 11.944], [6.817, 6.023, 7.901], [6.212, 9.774, 12.868], [9.14, 8.423, 13.133], [5.892, 4.41, 14.81], [5.946, 0.388, 9.318], [9.848, 2.943, 7.699], [9.446, 10.3, 7.937], [3.602, 9.584, 12.44], [4.066, 5.213, 5.521], [1.668, 2.389, 10.954], [5.896, 3.523, 7.553], [5.955, 1.586, 5.628], [10.474, 4.151, 5.41], [6.244, 3.152, 6.007], [1.408, 8.662, 7.76], [2.59, 8.597, 5.52], [10.284, 9.016, 5.798], [8.441, 7.936, 7.297], [6.78, 3.099, 10.876], [9.309, 1.343, 10.065], [6.064, 0.06, 6.241], [7.864, 3.404, 5.821], [1.165, 8.214, 6.227], [2.559, 4.74, 5.073], [1.379, 4.453, 7.576], [7.361, 10.071, 9.413], [2.134, 0.897, 11.305], [1.242, 4.994, 6.025], [0.971, 6.608, 6.056], [2.545, 6.626, 9.111], [9.403, 1.789, 11.621], [8.95, 10.387, 9.467], [5.024, 10.175, 10.431], [7.161, 4.194, 9.731], [9.262, 3.897, 6.485], [3.867, 6.323, 8.314], [2.257, 9.067, 10.148], [5.434, 0.229, 7.741], [4.122, 8.143, 5.926], [0.469, 7.172, 10.207], [6.134, 4.733, 8.614], [9.126, 5.378, 7.127], [7.634, 10.082, 6.084], [3.843, 5.244, 7.12], [6.774, 5.62, 16.444], [5.495, 7.662, 22.11], [5.494, 10.385, 21.917], [2.188, 4.861, 19.784], [8.994, 7.661, 22.109], [7.246, 5.175, 23.872], [8.76, 10.275, 19.769], [7.207, 6.27, 20.234], [8.997, 10.384, 21.917], [0.244, 2.734, 23.921], [8.994, 3.882, 23.498], [0.432, 7.371, 18.372], [9.519, 4.166, 16.295], [3.744, 5.176, 23.872], [8.993, 2.411, 22.109], [7.421, 2.202, 18.403], [3.744, 7.984, 23.924], [7.244, 2.734, 23.927], [9.159, 4.878, 19.816], [7.368, 3.826, 19.717], [2.192, 8.677, 18.476], [8.996, 9.131, 23.5], [0.245, 7.983, 23.923], [0.245, 10.426, 23.874], [2.915, 2.509, 14.226], [3.647, 7.327, 17.342], [9.083, 3.151, 14.572], [4.873, 8.535, 18.22], [7.435, 7.433, 17.161], [9.669, 2.766, 18.047], [7.496, 1.304, 20.24], [0.244, 5.176, 23.872], [1.995, 3.881, 23.498], [6.519, 7.701, 18.862], [3.919, 3.628, 19.712], [3.795, 6.124, 20.297], [7.244, 10.424, 23.874], [3.387, 0.786, 20.048], [5.507, 2.15, 17.935], [8.996, 5.135, 21.914], [1.261, 0.856, 18.251], [1.995, 10.384, 21.917], [5.495, 5.136, 21.916], [5.495, 2.41, 22.111], [7.508, 3.854, 17.054], [5.495, 3.882, 23.499], [7.244, 6.546, 22.398], [4.958, 6.54, 15.756], [7.429, 8.957, 19.987], [2.774, 8.166, 15.836], [1.995, 2.41, 22.109], [0.282, 3.682, 20.081], [3.745, 2.734, 23.924], [3.744, 1.295, 22.4], [5.526, 4.795, 19.907], [7.245, 7.983, 23.926], [1.994, 5.135, 21.915], [1.995, 9.131, 23.499], [0.298, 6.27, 20.248], [3.434, 0.767, 16.789], [0.244, 6.546, 22.397], [5.496, 9.132, 23.5], [0.243, 1.295, 22.399], [1.994, 7.662, 22.107], [3.744, 10.425, 23.875], [10.412, 8.993, 19.584], [0.801, 4.298, 15.497], [1.691, 10.104, 19.811], [0.145, 1.17, 20.237], [7.244, 1.296, 22.4], [3.744, 6.546, 22.398], [3.562, 1.872, 18.427], [8.489, 5.637, 15.304], [3.73, 5.56, 13.534], [2.104, 6.093, 18.119], [5.095, 1.493, 15.173], [9.633, 5.665, 18.01], [3.984, 3.501, 12.752], [8.66, 9.439, 15.567], [7.893, 4.624, 13.423], [6.999, 7.804, 11.523], [5.513, 5.816, 18.166], [1.889, 3.162, 18.45], [6.381, 6.435, 13.473], [1.732, 9.985, 16.48], [8.257, 0.408, 17.898], [0.837, 2.393, 14.39], [1.27, 6.643, 14.315], [0.459, 0.558, 15.257], [0.102, 8.243, 16.647]]}, "structure_after_r2SCAN": {"cell_angstrom": [10.5, 10.5, 29.0], "elements": "O Si Si O O O Si O O O O Si O Si Si O Si Si O O O Si Si O O O O O O O O O Si O O O Si Si O O O Si O O O O Si O Si O Si O O O O Si O O Si Si O O Si Si O O Si O Si O O O Hf O O Hf O O Hf O O O Hf Hf Hf O O Hf O O Hf O O Hf O O O Hf O O O O O O Hf Hf O O O O O O O O O O O Hf Hf O O O O O O Hf Hf O O Hf O O Hf Hf Hf O O O O Hf O Hf Hf Hf O O O Ba O Yb Ba Yb Ba O O O Yb O Yb Ba O O", "tags": "110111100111101011111011101101111001010000000011000001100111110010010000122122112221122122111222111111122111211212221221112122122211222221111221111111111111111111", "positions_angstrom": [[1.316, 2.358, 9.352], [1.586, 7.92, 9.263], [0.545, 3.571, 8.674], [0.307, 2.592, 11.905], [10.462, 4.568, 9.803], [8.113, 2.766, 11.772], [4.993, 10.491, 12.1], [4.433, 6.752, 5.087], [5.133, 9.379, 5.583], [9.551, 9.372, 10.56], [4.877, 5.519, 9.332], [9.905, 5.944, 10.472], [9.409, 0.514, 12.547], [8.955, 9.348, 6.723], [5.056, 5.917, 14.158], [5.259, 4.156, 5.143], [9.894, 9.472, 12.195], [0.461, 2.371, 18.811], [1.001, 9.291, 12.413], [6.22, 1.883, 9.916], [6.014, 3.971, 11.939], [8.358, 6.497, 7.977], [2.28, 9.828, 11.566], [4.84, 1.547, 12.404], [2.642, 3.596, 11.205], [4.256, 7.725, 7.524], [8.696, 6.558, 9.536], [9.297, 5.682, 11.927], [6.817, 6.023, 7.901], [6.22, 9.849, 12.88], [9.126, 8.424, 13.07], [5.801, 4.474, 14.676], [5.944, 0.392, 9.314], [9.848, 2.943, 7.699], [9.446, 10.3, 7.937], [3.61, 9.618, 12.436], [4.066, 5.213, 5.521], [1.682, 2.392, 10.934], [5.896, 3.523, 7.553], [5.955, 1.586, 5.628], [10.474, 4.151, 5.41], [6.244, 3.152, 6.007], [1.408, 8.662, 7.76], [2.59, 8.597, 5.52], [10.284, 9.016, 5.798], [8.441, 7.936, 7.297], [6.775, 3.103, 10.844], [9.312, 1.376, 10.041], [6.064, 0.06, 6.241], [7.864, 3.404, 5.821], [1.165, 8.214, 6.227], [2.559, 4.74, 5.073], [1.379, 4.453, 7.576], [7.37, 10.1, 9.411], [2.114, 0.893, 11.275], [1.242, 4.994, 6.025], [0.971, 6.608, 6.056], [2.541, 6.628, 9.096], [9.401, 1.816, 11.602], [8.961, 10.414, 9.461], [5.038, 10.16, 10.427], [7.193, 4.18, 9.693], [9.262, 3.897, 6.485], [3.867, 6.323, 8.314], [2.28, 9.058, 10.148], [5.434, 0.229, 7.741], [4.122, 8.143, 5.926], [0.474, 7.17, 10.208], [6.134, 4.733, 8.614], [9.126, 5.378, 7.127], [7.634, 10.082, 6.084], [3.843, 5.244, 7.12], [6.701, 5.667, 16.329], [5.46, 7.693, 21.93], [5.459, 10.416, 21.737], [2.159, 4.887, 19.621], [8.959, 7.692, 21.929], [7.211, 5.207, 23.691], [8.743, 10.321, 19.607], [7.16, 6.3, 20.076], [8.962, 10.416, 21.737], [0.209, 2.766, 23.741], [8.959, 3.914, 23.318], [0.404, 7.404, 18.247], [9.45, 4.224, 16.202], [3.708, 5.207, 23.692], [8.958, 2.442, 21.929], [7.384, 2.236, 18.26], [3.709, 8.015, 23.744], [7.209, 2.765, 23.747], [9.121, 4.912, 19.669], [7.335, 3.866, 19.551], [2.175, 8.691, 18.363], [8.961, 9.163, 23.32], [0.21, 8.015, 23.743], [0.21, 10.458, 23.694], [2.896, 2.589, 14.153], [3.608, 7.376, 17.248], [9.053, 3.197, 14.467], [4.854, 8.59, 18.074], [7.386, 7.458, 17.05], [9.62, 2.803, 17.901], [7.474, 1.337, 20.075], [0.208, 5.208, 23.692], [1.96, 3.913, 23.318], [6.472, 7.741, 18.74], [3.884, 3.675, 19.531], [3.763, 6.158, 20.122], [7.209, 10.456, 23.694], [3.343, 0.832, 19.881], [5.473, 2.177, 17.805], [8.961, 5.167, 21.734], [1.215, 0.884, 18.101], [1.96, 10.416, 21.737], [5.46, 5.167, 21.735], [5.46, 2.442, 21.931], [7.436, 3.89, 16.913], [5.46, 3.914, 23.318], [7.209, 6.578, 22.218], [4.908, 6.61, 15.647], [7.451, 8.976, 19.809], [2.75, 8.21, 15.74], [1.96, 2.441, 21.929], [0.246, 3.724, 19.918], [3.71, 2.766, 23.744], [3.709, 1.327, 22.22], [5.496, 4.821, 19.75], [7.21, 8.015, 23.745], [1.959, 5.167, 21.735], [1.96, 9.163, 23.319], [0.246, 6.313, 20.088], [3.396, 0.814, 16.655], [0.209, 6.577, 22.217], [5.46, 9.163, 23.32], [0.208, 1.327, 22.218], [1.959, 7.693, 21.927], [3.709, 10.457, 23.695], [10.39, 9.051, 19.413], [0.74, 4.348, 15.452], [1.665, 10.143, 19.656], [0.114, 1.212, 20.079], [7.209, 1.327, 22.22], [3.709, 6.578, 22.217], [3.532, 1.924, 18.281], [8.42, 5.671, 15.201], [3.676, 5.655, 13.406], [2.056, 6.123, 17.978], [5.122, 1.502, 15.107], [9.595, 5.703, 17.87], [3.998, 3.574, 12.721], [8.592, 9.449, 15.488], [7.843, 4.658, 13.351], [7.005, 7.884, 11.481], [5.458, 5.867, 18.029], [1.852, 3.191, 18.297], [6.34, 6.502, 13.367], [1.695, 10.018, 16.362], [8.223, 0.454, 17.739], [0.827, 2.459, 14.337], [1.179, 6.712, 14.296], [0.447, 0.589, 15.123], [0.082, 8.264, 16.516]]}, "run_times": ["melt and quench of 2 cells with the learned potential PET-MAD, 64 runs (162 atoms): 2,030 to 5,521 s each on 4 vCPUs (AMD EPYC, Intel Xeon).", "r²SCAN relaxation in VASP, 128 runs (162 atoms): 865 to 6,816 s each on 16 vCPUs (AMD EPYC, Intel Xeon).", "HSE06 single point in VASP, 4 runs (162 atoms): 1,138 to 2,024 s each on 16 vCPUs (AMD EPYC, Intel Xeon)."]}